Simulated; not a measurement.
{"material": "amorphous Co₆₃Zr₁₄Y₁₂Fe₁₁", "nominal_atomic_percent": {"Co": 63.0, "Fe": 11.0, "Y": 12.0, "Zr": 14.0}, "how_its_cells_were_made": "The learned potential PET-OMat-S 1.0 cooled 4 melts of about 100 atoms (starting temperature 1800 to 2000 K) at 14 to 16 K/ps, with its pressure corrected to DFT's, to 45% of their starting temperature, and then to 300 K in a few ps. VASP, in r²SCAN at one k-point, with collinear spin from a ferromagnetic start, then relaxed each glass's atoms and volume at 0 K. So fast a quench leaves more disorder than a real glass has, and the composition may really crystallise or unmix.", "cell": "Number 2 of 4. One cell's values scatter about the glass's.", "atoms_in_the_cell": {"Co": 64, "Fe": 11, "Y": 12, "Zr": 14}, "structure": {"method": "A learned potential's quench, relaxed in r²SCAN by VASP.", "cubic_cell_side_angstrom": 11.447, "positions_angstrom": {"Co": [[11.14, 9.73, 3.56], [7.77, 8.44, 0.89], [5.98, 2.2, 6.39], [7.41, 0.1, 0.72], [2.74, 10.63, 7.06], [2.08, 1.12, 5.74], [0.71, 5.4, 2.75], [8.69, 4.27, 0.99], [10.73, 4.88, 4.68], [3.57, 9.99, 10.04], [9.76, 0.23, 4.18], [10.14, 2.5, 4.2], [6.97, 9.11, 10.21], [11.02, 1.62, 6.14], [6.2, 6.84, 0.24], [3.7, 9.83, 2.74], [8.74, 4.68, 3.4], [6.12, 6.9, 6.52], [2.67, 0.69, 9.83], [2.76, 3.89, 10.98], [2.3, 5.68, 1.13], [6.55, 6.97, 9.19], [4.29, 0.16, 5.55], [1.91, 8.3, 5.93], [3.98, 7.15, 1.0], [4.11, 9.12, 5.3], [3.83, 6.74, 5.58], [4.0, 4.58, 6.48], [10.64, 3.74, 2.41], [5.61, 10.37, 3.92], [11.09, 7.57, 5.4], [4.37, 6.59, 8.08], [0.95, 10.67, 11.21], [2.22, 10.35, 4.58], [8.02, 5.96, 7.7], [4.97, 2.98, 2.65], [4.68, 5.57, 10.3], [9.04, 4.52, 9.14], [2.11, 6.24, 7.19], [4.49, 4.6, 0.94], [1.64, 2.84, 9.32], [9.26, 9.1, 4.87], [3.92, 2.11, 0.63], [8.11, 11.15, 9.04], [1.49, 10.64, 2.21], [1.89, 3.35, 1.76], [6.88, 4.69, 10.95], [9.86, 1.0, 8.03], [1.3, 5.92, 5.07], [0.49, 7.09, 0.76], [3.23, 4.43, 8.67], [11.3, 9.23, 1.28], [11.41, 8.53, 10.36], [4.87, 3.09, 10.13], [5.47, 0.51, 1.89], [7.89, 6.46, 2.07], [6.83, 1.68, 8.36], [1.66, 1.64, 0.24], [0.45, 8.14, 8.06], [4.62, 7.98, 10.08], [3.79, 2.67, 5.13], [2.96, 8.47, 7.99], [10.59, 10.51, 9.0], [1.04, 3.04, 3.99]], "Fe": [[6.26, 2.63, 0.56], [10.88, 3.04, 8.59], [11.45, 1.06, 10.05], [1.46, 10.05, 9.01], [3.25, 11.29, 0.64], [6.57, 4.59, 1.98], [6.89, 8.92, 5.33], [1.12, 1.01, 7.92], [0.56, 0.57, 4.1], [2.43, 8.87, 0.51], [5.7, 1.36, 4.2]], "Y": [[5.45, 9.71, 7.77], [5.56, 7.41, 3.31], [2.05, 6.66, 9.94], [11.37, 10.33, 6.35], [8.82, 8.6, 7.84], [9.18, 6.73, 10.76], [7.83, 0.11, 6.01], [6.22, 4.39, 4.84], [8.62, 2.11, 10.5], [11.39, 4.21, 11.26], [10.79, 0.98, 1.64], [8.83, 3.34, 6.54]], "Zr": [[5.38, 9.5, 0.81], [10.22, 7.16, 2.69], [8.07, 10.11, 2.85], [9.37, 10.13, 11.16], [7.89, 2.09, 2.73], [2.99, 1.23, 3.07], [10.86, 5.81, 7.54], [1.45, 3.58, 6.57], [3.91, 1.82, 7.78], [8.56, 6.6, 5.2], [6.11, 4.34, 8.25], [1.92, 7.92, 3.2], [5.54, 0.46, 10.36], [3.2, 4.78, 3.62]]}}, "density": {"method": "The volume that VASP's r²SCAN gave after the learned potential's quench.", "known_error": "Against 31 measured amorphous metals it was 3% high on average, and its root-mean-square error in a change was 9%.", "g_per_cm3": 7.45}}